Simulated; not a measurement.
{"formula": "CsInCl4", "space_group": "I4_1/a", "property": "effective masses", "method": {"name": "r²SCAN+rVV10 without spin–orbit coupling or phonons, as the bare bands' conductivity masses, averaged over each edge's carriers at 300 K", "program": "The DFT code and BoltzTraP2 26.3.1", "known_error": "We have no test on bands as narrow as its holes', whose masses depend strongly on the functional, and whose real carriers often hop as small polarons, while in our tests the electrons' masses of 12 semiconductors were 8% off HSE06's."}, "notes": ["A carrier's mass is the harmonic mean over directions.", "The distance to the next band is the least at one k-point, among the states within 0.1 eV of the edge.", "Spin–orbit coupling on its heavy atoms can change the masses markedly.", "Spin–orbit coupling splits a degenerate valence top, and can make the holes' density-of-states mass lighter.", "The remaining notes are on the crystal's structure and ground state.", "The gap of a halide in r²SCAN+rVV10 is typically 25 to 35% too narrow, by our tests."], "values": {"electron_mass_mₑ": 0.68, "electron_masses_by_direction_mₑ": {"in the ab plane": 0.67, "along c": 0.71}, "electron_density_of_states_mass_mₑ": 0.65, "effective_density_of_conduction_states_at_300_K_per_cm3": 1.3e+19, "conduction_bottom_at": "Γ", "distance_to_the_next_conduction_band_eV": 0.8, "hole_mass_mₑ": 13, "hole_masses_by_direction_mₑ": {"in the ab plane": 10, "along c": 43}, "hole_density_of_states_mass_mₑ": 15, "effective_density_of_valence_states_at_300_K_per_cm3": 1.4e+21, "valence_top_at": "Γ", "distance_to_the_next_valence_band_eV": 0.0}, "structure": {"origin_choice": 2, "cell": {"a": 7.247, "c": 15.784}, "sites": [["Cs", "4a", 0, 0.25, 0.125], ["In", "4b", 0, 0.25, 0.625], ["Cl", "16f", 0.1527, 0.0249, 0.7095]], "relaxed_in": "r²SCAN+rVV10", "starting_structure": "a calculated one from the Open Quantum Materials Database"}, "ground_state": {"method": "r²SCAN+rVV10", "program": "dft", "energy_above_hull_meV_per_atom": 64, "magnetic_order": "none"}, "notes_on_the_results": {"notes": ["Two bands meet at the valence top, to within 5 meV.", "The remaining notes are on the crystal's structure and ground state.", "Another structure of this formula, one built by analogy with a form of CsInI₄, in space group P2_1/c, lies 9 meV per atom below the crystal."]}, "run_times": {"this_property": ["r²SCAN+rVV10 single point with band energies, 5 runs (12 atoms, 32 k-points): from 5 s (bands at 24 k-points) to 23 s (bands at 144 k-points) on 16 vCPUs (AMD EPYC), summing to 79 s.", "BoltzTraP2, band interpolation and Boltzmann transport (12 atoms, 11 bands, 251 irreducible k-points): 6 s on 4 vCPUs (AMD EPYC).", "Together these used 21 vCPU-minutes."]}}